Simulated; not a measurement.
{"conductor": "Cu (fcc)", "grain_boundary": "asymmetric 35.4° boundary (1 -4 1)/(-11 -4 5) (Σ27)", "guest": "O", "series": ["O at the asymmetric 35.4° boundary (1 -4 1)/(-11 -4 5) (Σ27) of Cu (fcc)", "4.92 guests per nm² at the asymmetric 35.4° boundary (1 -4 1)/(-11 -4 5) (Σ27) of Cu (fcc)"], "method_of_the_energies": "Plane-wave PAW DFT in our DFT code, at 0 K, without vibrations or spin–orbit coupling. The periodic cell has 236 atoms, and two boundaries about 17 Å apart, which an inversion makes alike. r²SCAN relaxed its atoms (to 0.015 eV/Å, on a coarser mesh, and without the program's test for saddles) and its third vector. The energies are single points on a mesh of 24 k-points in the whole zone, in a single layer along the normal, with a Gaussian smearing of 0.15 eV extrapolated to none, and with the search for lower electronic states on. Those in PBEsol and RPBE are on r²SCAN's structures, scaled evenly to each method's own bulk volume. The plane waves fade out smoothly around 540 eV in r²SCAN, 510 eV in PBEsol and 510 eV in RPBE. The segregation energy is the mean cost of moving a guest to the boundary from the perfect crystal, so a negative one favours the boundary. In the perfect crystal the guest has the lowest of 3 forms that r²SCAN relaxed, in holes that a learned potential proposed or in an atom's place. That cell is fixed, and has 144 sites and 78 k-points. Any of the host's atoms that are gained or lost count at the bulk's energy. The clean boundary has the same cutoffs and k-points.", "method_of_the_resistance": "Landauer transmission at zero bias between two semi-infinite perfect crystals, from plane-wave PAW DFT in our DFT code, in r²SCAN, PBEsol and LAK (the meta-GGA of Lebeda, Aschebrock and Kümmel), all on one structure. The junction's potential comes from a slab of 335 atoms, with about 15 Å or more of each crystal, k-points that span 38 Å or more, a Gaussian smearing of 0.1 eV and no search for lower electronic states. Each crystal's potential comes from a bulk run of its own. The plane waves fade out smoothly around 540 eV in r²SCAN, 510 eV in PBEsol and 570 eV in LAK. The conductance per area, G, is averaged over the electrons' energies at 300 K, with the atoms at rest, and is summed over 72 inequivalent k-points in r²SCAN, on a fixed mesh of 14×10. With G₁ and G₂ the perfect crystals' ballistic conductances, the specific resistance is 1/G − (1/G₁ + 1/G₂)/2, a formula that takes the arriving electrons' directions to be randomised. 1 fΩ m² is 10⁻¹⁵ Ω m². The junction is one boundary of the periodic cell, cut midway to the next on each side, and not relaxed again. The program's second, refined self-consistent run was left out.", "structure_found_by": "The clean boundary is the lowest that r²SCAN relaxed after a search on learned potentials. Each of its repeats was given 4 guests. 2 independent searches, and one more from their best, made 5,024 trials on the learned NEP89 and PET-MAD-XS, many with annealing, that varied the guests' places and the host's atoms. The learned PET-MAD ranked the best, and another learned potential annealed the lowest again. r²SCAN relaxed 10 candidates, and this is the lowest that ended soundly, as the relaxation's mesh ranked them. No larger repeat was tried, and the search kept the boundary to a layer about 10 Å thick. The host could rebuild, so the added resistance includes any change of the host's own form, and the segregation energy any gain that the clean boundary's search had missed.", "tests": "For three lone O and C atoms at such boundaries in Ru and Cu, finer meshes at the boundary changed the segregation energy by at most 0.025 eV (2.5%). A finer sum over k-points, with 15 Å of each crystal in place of 11, changed the added resistance by at most 3% of itself. Thicker grains weren't tested with a guest. Without one, grains about 1.7 times as thick changed the resistance by 7% in MoSi2, by 4% in Cu and by under 2% in seven other conductors. On 15 ordered grain boundaries in 11 conductors, 25 Å of each crystal in the slab changed the resistance by at most 0.5%. As a second code, SIESTA with TBtrans repeated 21 of our smaller general boundaries and faults in PBEsol, on the same structures and by the same formula. Of those, 9 had guests, and all were drawn at random. Our DFT code's whole resistance differed from SIESTA's by a median 0.9%, and by at most 19%.", "lab_check": "We found no usable measurement of what a known amount of an impurity adds to a boundary's resistance. On elemental metals' clean boundaries this method missed its lab check, as in earlier studies, since real polycrystals resisted up to several times as much. These energies haven't been compared with measurements.", "geometry": {"chosen": "At random, from the boundaries with unlike planes on the two sides that fit a small periodic cell, are turned by over 15° and lie over 10° from a symmetric one, leaving out those near Σ3 to Σ11. It stands for a general boundary, but isn't a draw from a real film's.", "lower grain": {"plane": "(1 -4 1)", "along_x": "[1 0 -1]"}, "upper grain": {"plane": "(-11 -4 5)", "along_x": "[1 -4 -1]"}, "disorientation_deg": 35.4, "that_smallest_equivalent_rotation's_axis_from_the_boundary's_normal_deg": 18, "sigma": 27, "largest_strain_of_either_grain_in_the_plane_percent": 0.0, "r²SCAN_lattice_constants_A": [3.576, 3.576, 3.576]}, "doubts": ["Some of these results are doubtful; see the notes after them."], "guests_per_nm2": 4.92, "segregation_energy_eV": {"r²SCAN": -1.38, "PBEsol": -1.38, "RPBE": -1.16}, "resistance": {"r²SCAN": {"specific_resistance_fOhm_m2": 0.746, "conductance_per_fOhm_m2": 0.6132, "perfect_crystal's_ballistic_conductance_per_fOhm_m2": 1.13, "percent_of_channels_reflected": 45.8, "percent_that_must_reflect_for_want_of_a_channel_at_the_same_wavevector_of_this_cell": 3.0, "change_in_the_resistance_on_every_other_k_point_percent": 0.4}, "PBEsol": {"specific_resistance_fOhm_m2": 0.721, "conductance_per_fOhm_m2": 0.6236, "perfect_crystal's_ballistic_conductance_per_fOhm_m2": 1.13, "percent_of_channels_reflected": 45.0, "percent_that_must_reflect_for_want_of_a_channel_at_the_same_wavevector_of_this_cell": 3.0, "change_in_the_resistance_on_every_other_k_point_percent": 0.3}, "LAK": {"specific_resistance_fOhm_m2": 0.764, "conductance_per_fOhm_m2": 0.606, "perfect_crystal's_ballistic_conductance_per_fOhm_m2": 1.13, "percent_of_channels_reflected": 46.3, "percent_that_must_reflect_for_want_of_a_channel_at_the_same_wavevector_of_this_cell": 3.0, "change_in_the_resistance_on_every_other_k_point_percent": 0.4}}, "its_range_across_methods_as_percent_of_their_mean": 5.7, "resistivity_that_one_such_boundary_across_a_line_every_10_nm_would_add_uOhm_cm": {"r²SCAN": 7.46, "PBEsol": 7.21, "LAK": 7.64}, "the_clean_boundary": {"r²SCAN_energy_J_m2": 1.03, "specific_resistance_fOhm_m2": {"r²SCAN": 0.167, "PBEsol": 0.168, "LAK": 0.171}}, "added_resistance": {"fOhm_m2": {"r²SCAN": 0.58, "PBEsol": 0.554, "LAK": 0.593}, "as_percent_of_the_clean": {"r²SCAN": 347.0, "PBEsol": 330.2, "LAK": 346.4}, "agreement": "Every method has the resistance rise.", "fOhm_m2_on_every_other_k_point": {"r²SCAN": 0.583, "PBEsol": 0.557, "LAK": 0.597}}, "the_boundary": {"about": "In r²SCAN, against the perfect crystal with as many atoms. An atom is disturbed if its dozen or so nearest neighbours lie, as a root mean square, over 0.25 Å from their places on either side. Those counts, the distances and the holes are of the host's atoms alone. A guest's neighbours reach to 1.25 times its shortest bond to another element, allowing for the atoms' sizes.", "guests": [{"height_over_the_boundary's_plane_A": 0.5, "neighbours_A": [["Cu", 1.97], ["Cu", 1.98], ["Cu", 1.99], ["Cu", 2.06], ["Cu", 2.17]], "Voronoi_volume_A3": 9.8, "Bader_charge_e": -1.11}, {"height_over_the_boundary's_plane_A": 0.3, "neighbours_A": [["Cu", 1.99], ["Cu", 2.0], ["Cu", 2.01], ["Cu", 2.09], ["Cu", 2.14], ["Cu", 2.15]], "Voronoi_volume_A3": 9.2, "Bader_charge_e": -1.13}, {"height_over_the_boundary's_plane_A": -0.6, "neighbours_A": [["Cu", 1.98], ["Cu", 2.0], ["Cu", 2.0], ["Cu", 2.01], ["Cu", 2.07]], "Voronoi_volume_A3": 9.7, "Bader_charge_e": -1.12}, {"height_over_the_boundary's_plane_A": 0.4, "neighbours_A": [["Cu", 1.95], ["Cu", 1.96], ["Cu", 1.96], ["Cu", 1.96]], "Voronoi_volume_A3": 10.6, "Bader_charge_e": -1.09}], "the_guest_in_the_bulk": {"sort": "an added atom", "neighbours_A": [["Cu", 1.96], ["Cu", 1.96], ["Cu", 1.97], ["Cu", 1.97], ["Cu", 1.97], ["Cu", 1.97]], "Voronoi_volume_A3": 7.6, "Bader_charge_e": -1.17}, "with_the_guests": {"repeat's_area_A2": 81.4, "excess_volume_A3_per_A2": 0.58, "disturbed_atoms_per_nm2": 43.0, "thickness_of_their_layer_A": 5.9, "change_in_pairs_within_3.05_A_per_nm2": {"Cu–Cu": -30.7}, "shortest_distances_A": {"Cu–Cu": {"here": 2.29, "in_the_bulk": 2.53}}, "roomiest_hole's_distance_to_its_atoms_A": {"here": 2.11, "in_the_bulk": 1.79}}, "clean": {"repeat's_area_A2": 81.4, "excess_volume_A3_per_A2": 0.3, "disturbed_atoms_per_nm2": 46.7, "thickness_of_their_layer_A": 6.3, "change_in_pairs_within_3.05_A_per_nm2": {"Cu–Cu": -11.1}, "shortest_distances_A": {"Cu–Cu": {"here": 2.29, "in_the_bulk": 2.53}}, "roomiest_hole's_distance_to_its_atoms_A": {"here": 1.98, "in_the_bulk": 1.79}}}, "structure": {"repeat_in_the_plane_A": [[7.5851, 0.0, 0.0], [2.5284, 10.727, 0.0]], "lower_crystal": {"fills_the_heights_below_A": -0.211, "vectors_A": [[-2.5284, 0.0, 0.0], [0.0, -10.727, 0.0], [1.2642, -4.1716, 0.4214]], "atoms_A": [["Cu", 3.793, 10.727, 0.0]]}, "atoms_between_A": [["Cu", 1.265, 0.003, -0.005], ["Cu", 3.793, 0.0, 0.0], ["Cu", 6.32, -0.003, 0.005], ["Cu", 5.058, 6.558, 0.429], ["Cu", 2.53, 6.558, 0.432], ["Cu", 7.588, 6.555, 0.439], ["Cu", 3.794, 2.376, 0.817], ["Cu", 1.263, 2.374, 0.819], ["Cu", 6.318, 2.372, 0.827], ["Cu", 5.058, 8.946, 1.282], ["Cu", 2.531, 8.936, 1.29], ["Cu", 7.587, 8.936, 1.294], ["Cu", 3.799, 4.767, 1.674], ["Cu", 1.271, 4.756, 1.677], ["Cu", 6.322, 4.759, 1.685], ["Cu", 2.527, 0.593, 2.102], ["Cu", 7.58, 0.577, 2.104], ["Cu", 5.048, 0.583, 2.112], ["Cu", 3.81, 7.158, 2.541], ["Cu", 6.317, 7.15, 2.547], ["Cu", 8.856, 7.142, 2.56], ["Cu", 2.548, 2.969, 2.912], ["Cu", 7.587, 2.949, 2.918], ["Cu", 5.049, 2.964, 2.933], ["Cu", 3.804, 9.545, 3.407], ["Cu", 6.3, 9.542, 3.406], ["Cu", 8.849, 9.513, 3.413], ["Cu", 7.598, 5.331, 3.778], ["Cu", 2.566, 5.358, 3.781], ["Cu", 5.053, 5.367, 3.799], ["Cu", 1.265, 1.172, 4.201], ["Cu", 6.304, 1.142, 4.205], ["Cu", 3.768, 1.193, 4.229], ["Cu", 7.548, 7.719, 4.647], ["Cu", 2.589, 7.743, 4.649], ["Cu", 5.054, 7.776, 4.706], ["Cu", 1.33, 3.532, 4.967], ["Cu", 6.316, 3.504, 4.99], ["Cu", 3.812, 3.577, 5.076], ["Cu", 7.521, 10.101, 5.508], ["Cu", 2.566, 10.124, 5.534], ["Cu", 5.036, 10.177, 5.626], ["Cu", 8.916, 5.94, 5.83], ["Cu", 6.3, 5.898, 5.855], ["Cu", 3.832, 5.986, 6.0], ["Cu", 7.579, 1.732, 6.291], ["Cu", 5.023, 1.702, 6.325], ["Cu", 2.47, 1.811, 6.367], ["Cu", 8.86, 8.308, 6.618], ["Cu", 6.326, 8.337, 6.821], ["Cu", 7.701, 4.098, 6.913], ["Cu", 3.739, 8.421, 6.914], ["Cu", 5.173, 4.05, 7.153], ["Cu", 2.599, 4.262, 7.208], ["Cu", 8.849, 10.611, 7.523], ["Cu", 7.579, 6.513, 7.788], ["Cu", 6.306, 10.703, 7.798], ["Cu", 1.181, 0.207, 7.896], ["Cu", 2.403, 6.664, 8.108], ["O", 5.072, 7.948, 8.327], ["Cu", 3.723, 2.385, 8.341], ["Cu", 6.335, 2.288, 8.404], ["Cu", 4.775, 5.997, 8.492], ["Cu", 1.298, 2.784, 8.671], ["Cu", 8.472, 8.489, 8.987], ["Cu", 6.934, 4.602, 9.01], ["O", 7.852, 10.361, 9.244], ["O", 5.036, 10.531, 9.284], ["O", 7.742, 1.36, 9.428], ["Cu", 2.713, 4.793, 9.643], ["Cu", 4.881, 3.789, 9.785], ["Cu", 6.285, 7.565, 9.885], ["Cu", 4.106, 8.914, 9.886], ["Cu", 8.404, 6.282, 10.031], ["Cu", 9.686, 10.372, 10.245], ["Cu", 4.942, 1.281, 10.337], ["Cu", 2.845, 2.582, 10.664], ["Cu", 8.312, 3.966, 10.877], ["Cu", 4.018, 6.609, 10.896], ["Cu", 6.172, 5.415, 11.07], ["Cu", 2.072, 8.072, 11.121], ["Cu", 7.492, 9.455, 11.161], ["Cu", 2.827, 0.128, 11.179], ["Cu", 0.687, 1.569, 11.408], ["Cu", 6.174, 2.981, 11.726], ["Cu", 4.048, 4.358, 11.969], ["Cu", 2.0, 5.712, 12.079], ["Cu", 5.342, 8.43, 12.108], ["Cu", 7.479, 7.164, 12.144], ["Cu", 3.311, 9.854, 12.284], ["Cu", 6.219, 0.534, 12.458], ["Cu", 4.11, 1.899, 12.64], ["Cu", 1.971, 3.31, 12.882], ["Cu", 7.449, 4.749, 13.066], ["Cu", 5.316, 6.147, 13.197], ["Cu", 3.255, 7.5, 13.242], ["Cu", 8.751, 8.913, 13.329], ["Cu", 6.601, 10.241, 13.368], ["Cu", 1.994, 0.912, 13.508], ["Cu", 7.466, 2.316, 13.744], ["Cu", 5.345, 3.727, 13.989], ["Cu", 3.224, 5.126, 14.178], ["Cu", 8.714, 6.541, 14.266], ["Cu", 6.612, 7.915, 14.355], ["Cu", 4.526, 9.269, 14.432], ["Cu", 10.03, 10.66, 14.559], ["Cu", 5.374, 1.31, 14.717], ["Cu", 3.256, 2.717, 14.905], ["Cu", 1.126, 4.135, 15.115], ["Cu", 6.602, 5.544, 15.272], ["Cu", 4.494, 6.926, 15.404], ["Cu", 2.407, 8.303, 15.476], ["Cu", 7.893, 9.676, 15.554], ["Cu", 3.263, 0.324, 15.656], ["Cu", 1.164, 1.72, 15.823], ["Cu", 6.624, 3.123, 16.025], ["Cu", 4.506, 4.537, 16.229], ["Cu", 2.38, 5.937, 16.388], ["Cu", 7.867, 7.321, 16.5], ["Cu", 5.779, 8.693, 16.595]], "upper_crystal": {"fills_the_heights_above_A": 16.665, "vectors_A": [[7.5851, 0.0, 0.0], [2.5284, 10.727, 0.0], [-2.107, 1.3905, 0.1405]], "atoms_A": [["Cu", 3.25, -2.034, 16.595]]}}, "notes_on_the_results": {"doubts": ["The host has changed its form, which the added resistance includes. With the guests taken out again, r²SCAN relaxes it to 0.37 eV a repeat above the clean form, where it has 0.182 fΩ m² against the clean form's 0.167.", "Fewer than two of the independent searches ended on a form that r²SCAN puts within 0.03 J/m² of this one, so a lower one may well exist."]}, "run_times": ["search for the boundary's low forms, on the learned potentials NEP89, PET-MAD-XS and PET-MAD, 3 runs: 3,675 to 3,711 s each on 32 vCPUs (AMD EPYC, Intel Xeon).", "anneals by molecular dynamics, and relaxations with a learned potential, and not DFT (236 atoms): 370 s on one shared H100.", "r²SCAN relaxation of a form of the boundary, in our DFT code, 10 runs (234 to 236 atoms): 324 to 965 s each on 16 vCPUs (AMD EPYC, Intel Xeon, Intel Xeon 6975P-C, Intel Xeon Platinum 8488C).", "r²SCAN single points of the grains' perfect crystals, in our DFT code, 2 runs (1 atoms): 10 to 14 s each on one H200.", "r²SCAN relaxation of the clean boundary, in our DFT code (228 atoms): 11 s on one H200.", "relaxations of the guest in the perfect crystal's holes, on the learned potential PET-MAD (145 atoms): 118 s on 16 vCPUs (AMD EPYC).", "r²SCAN relaxation of the guest in the perfect crystal, in our DFT code, 3 runs (144 to 145 atoms): 145 to 305 s each on 16 vCPUs (AMD EPYC).", "r²SCAN single point of the perfect supercell, in our DFT code (144 atoms): 45 s on 16 vCPUs (AMD EPYC).", "r²SCAN single point of the guest in the perfect crystal, in our DFT code (145 atoms): 108 s on one H200.", "r²SCAN single point of the perfect supercell, in our DFT code (144 atoms): 127 s on one H200.", "PBEsol relaxation of the bulk, in our DFT code (1 atoms): 6 s on 16 vCPUs (AMD EPYC).", "PBEsol single point of the guest in the perfect crystal, in our DFT code (145 atoms): 56 s on one H200.", "PBEsol single point of the perfect supercell, in our DFT code (144 atoms): 35 s on one H200.", "RPBE relaxation of the bulk, in our DFT code (1 atoms): 6 s on 16 vCPUs (AMD EPYC).", "RPBE single point of the guest in the perfect crystal, in our DFT code (145 atoms): 69 s on one H200.", "RPBE single point of the perfect supercell, in our DFT code (144 atoms): 41 s on one H200.", "r²SCAN single point of the bicrystal with its guests, in our DFT code (236 atoms): 81 s on one H100.", "PBEsol single point of the bicrystal with its guests, in our DFT code (236 atoms): 41 s on one H100.", "PBEsol single points of the grains' perfect crystals, in our DFT code (1 atoms): 10 s on one H200.", "RPBE single point of the bicrystal with its guests, in our DFT code (236 atoms): 43 s on one H100.", "RPBE single points of the grains' perfect crystals, in our DFT code (1 atoms): 10 s on one H200.", "r²SCAN single point of the bicrystal, in our DFT code (228 atoms): 74 s on one H200.", "PBEsol single point of the bicrystal, in our DFT code (228 atoms): 44 s on one H200.", "RPBE single point of the bicrystal, in our DFT code (228 atoms): 41 s on one H200.", "r²SCAN transmission in our DFT code, 2 runs (331 to 335 atoms): 207 to 263 s each on one H100.", "PBEsol transmission in our DFT code (335 atoms): 195 s on one H100.", "LAK transmission in our DFT code (335 atoms): 324 s on one H100.", "r²SCAN transmission in our DFT code (331 atoms): 204 s on one H200.", "PBEsol transmission in our DFT code (331 atoms): 165 s on one H200.", "LAK transmission in our DFT code (331 atoms): 230 s on one H200.", "r²SCAN relaxation of the boundary with its guests taken out again, in our DFT code (228 atoms): 581 s on 16 vCPUs (AMD EPYC)."]}